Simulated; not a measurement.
{"formula": "MoO3", "space_group": "Pnma", "property": "relaxed structure and ground state", "method": {"name": "r²SCAN0", "program": "dft", "in_general": "The crystal is relaxed with density functional theory in a plane-wave PAW code, using r²SCAN0, a hybrid of r²SCAN with a quarter of exact exchange, with spin. DFT starts from a learned potential's guess (PET-MAD or PET-OMat) where that lies near the starting structure, and from the starting structure too where the guess goes far. A few collinear magnetic orders are tried wherever a moment survives, and the relaxation keeps the starting symmetry unless such an order lowers it. All this is at 0 K, for perfectly ordered crystals, without zero-point energy, spin–orbit coupling, a Hubbard U or long-range dispersion forces. Here r²SCAN relaxes each crystal first and searches its magnetic orders. r²SCAN0 then relaxes it again on a coarser k-mesh, and its energy is corrected to the usual mesh by the change that r²SCAN shows between the two. In HSE06, where we tested it, that leaves an error of about 2 meV per atom in an insulator, and up to 20 in a metal. Where both functionals give a crystal no moments and a gap of over 0.15 eV, and r²SCAN shows that the coarser mesh displaces its structure, that is corrected in the same way."}, "structure": {"cell": {"a": 14.474, "b": 3.65, "c": 3.903}, "sites": [["Mo", "4c", 0.0995, 0.25, 0.0806], ["O", "4c", 0.0854, 0.25, 0.518], ["O", "4c", 0.2125, 0.25, 0.0345], ["O", "4c", 0.4375, 0.25, 0.5005]], "relaxed_in": "r²SCAN0", "starting_structure": "a measured one from the Crystallography Open Database", "before_relaxation": {"space_group": "Pnma", "cell": {"a": 13.86, "b": 3.697, "c": 3.962}, "sites": [["Mo", "4c", 0.1013, 0.25, 0.085], ["O", "4c", 0.0881, 0.25, 0.5211], ["O", "4c", 0.2212, 0.25, 0.0348], ["O", "4c", 0.4361, 0.25, 0.5019]]}}, "values": {"volume_Å3_per_atom": 12.89, "density_g_per_cm3": 4.64, "formation_energy_eV_per_atom": -1.947, "band_gap_eV": 4.57, "least_direct_gap_eV": 5.57, "magnetic_order": "none"}, "measured": ["Measured at an unlisted temperature: a = 13.860 Å, b = 3.697 Å and c = 3.962 Å (Sitepu, Powder Diffraction, 2009; COD 9014987). The relaxed volume is 1.6% larger. In the measured cell, the relaxed fractional coordinates put every atom within 0.13 Å of its measured place."], "notes_on_the_results": {"notes": ["Relaxed MoO₃: space group Pnma, 16 atoms in the primitive cell, 12.89 Å³ per atom, 4.64 g/cm³", "Neighbours: Mo has 6 O (2 at 1.64 to 1.72, 2 at 1.93 and 2 at 2.20 to 2.37 Å, the nearest two 103° apart) [MoO₆ octahedron, uneven bonds, angles 73 to 105°]. O1 has 2 Mo at 1.72 and 2.20 Å (168° apart). O2 has 1 Mo at 1.64 Å. O3 has 3 Mo (2 at 1.93 and 1 at 2.37 Å, the nearest two 142° apart). The shortest Mo–Mo distance is 3.47 Å.", "The strongest bonds, judged by their lengths, form layers, and the shortest contact between those is O–O at 2.88 Å.", "Formation energy: −1.947 eV per atom, from bcc Mo (space group Im-3m) and O₂ molecules.", "Magnetism: no moments.", "r²SCAN had relaxed the crystal to 13.00 Å³ per atom.", "Band gap (r²SCAN0): 4.57 eV, indirect, from the zone-boundary point k = (0, 0.5, 0.5) to Γ. The least direct gap is 5.57 eV, at Γ. On this structure r²SCAN's gap is 2.58 eV, and its least direct gap is 3.47 eV. Here k is in the reciprocal axes of the conventional cell."]}, "run_times": {"this_calculation": ["r²SCAN single point, 3 runs (16 atoms): from 5 s (30 k-points) to 19 s (50 k-points, spin-polarised) on 4 vCPUs (AMD EPYC), summing to 37 s.", "r²SCAN relaxation (16 atoms, 50 k-points, 12 steps): 46 s on 4 vCPUs (AMD EPYC).", "r²SCAN relaxation (16 atoms, 196 k-points, 2 steps): 7 s on 16 vCPUs (AMD EPYC).", "r²SCAN0 relaxation (16 atoms, 30 k-points, 8 steps): 3.4 min on 16 vCPUs (AMD EPYC).", "r²SCAN single point with band energies (16 atoms, 50 k-points, bands at 67 k-points): 5 s on 16 vCPUs (AMD EPYC).", "r²SCAN single point with band energies (16 atoms, 50 k-points, bands at 8 k-points): 8 s on 4 vCPUs (AMD EPYC).", "r²SCAN0 single point with band energies (16 atoms, 50 k-points, bands at 2 k-points): 49 s on 16 vCPUs (AMD EPYC).", "Together these used 77 vCPU-minutes."]}}